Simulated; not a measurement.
{"formula": "C6H6F4N4O8", "space_group": "P2_1/c", "property": "refractive index and optical absorption", "method": {"name": "r²SCAN+rVV10 by independent particles, moved to HSE06's gap, without excitons, local fields, phonons or spin–orbit coupling", "program": "dft", "known_error": "In our tests on three crystals of molecules or rare-gas atoms the refractive index was 6 to 9% too high, partly because their relaxed cells are denser than the measured ones."}, "notes": ["Local fields, which are strong in a molecule or a molecular ion, would lower the index most along its bonds, and can halve the birefringence, though they hardly changed a carbonate's.", "The onsets rest on HSE06's gap, which is too narrow in such crystals, and leave out excitons, which lower a real edge and so take back much of that error, or reverse it. In our two tests, that gap lay 0.3 and 0.4 eV above the measured edge of absorption.", "The remaining notes are on the crystal's structure and ground state.", "In a crystal of molecules, the gap in r²SCAN+rVV10 was typically 35 to 45% narrower than by G₀W₀ in our tests."], "structure": {"cell": {"a": 4.875, "b": 13.029, "c": 8.93, "beta": 105.24}, "sites": [["C", "4e", 0.0045, 0.0332, 0.2132], ["C", "4e", 0.1125, 0.0212, 0.0707], ["C", "4e", 0.1739, 0.1125, 0.4539], ["H", "4e", 0.0603, 0.0412, 0.7518], ["H", "4e", 0.172, 0.5874, 0.309], ["H", "4e", 0.3953, 0.6574, 0.9857], ["O", "4e", 0.0588, 0.6107, 0.0233], ["O", "4e", 0.2418, 0.0723, 0.3306], ["O", "4e", 0.2296, 0.2021, 0.7397], ["O", "4e", 0.3439, 0.7503, 0.7602], ["N", "4e", 0.4198, 0.1544, 0.5481], ["N", "4e", 0.4323, 0.2058, 0.685], ["F", "4e", 0.2043, 0.1128, 0.029], ["F", "4e", 0.3399, 0.544, 0.6007]], "relaxed_in": "r²SCAN+rVV10", "starting_structure": "a measured one from the Crystallography Open Database"}, "values": {"refractive_index_at_long_wavelengths": 1.59, "electronic_permittivity": 2.53, "refractive_index_at_589_nm": 1.61, "refractive_index_at_589_nm_by_polarisation": {"along b": 1.51, "nearly perpendicular to the ab plane": 1.6, "at 4° from a": 1.71}, "birefringence_at_long_wavelengths": 0.182, "birefringence_at_589_nm": 0.193, "abbe_number": 46, "onset_of_direct_absorption_at_1_per_μm_eV": 5.89, "onset_above_band_gap_eV": 0.01, "onset_of_direct_absorption_at_10_per_μm_eV": 5.94, "direct_absorption_at_589_nm_per_μm": 0, "efficiency_of_an_ideal_solar_cell_0.5_μm_thick_by_direct_absorption_percent": 0.0}, "ground_state": {"method": "r²SCAN+rVV10", "program": "dft", "energy_above_hull_meV_per_atom": 453, "magnetic_order": "none"}, "notes_on_the_results": {"notes": ["Every transition is moved up by 1.50 eV, which makes the least direct gap 5.89 eV, as in HSE06. That is also its band gap, to within 0.02 eV.", "The transition across r²SCAN+rVV10's least direct gap, at Γ, is weak: its Kane energy 2|p|²/m is 0.06 eV, as a mean over polarisations. That is summed over the 4 transitions within about 0.03 eV of the lowest. The first transition at that point whose mean Kane energy is 1 eV or more lies 0.76 eV higher. But absorption is strong just above that gap, so the transition across the least direct gap doesn't describe the edge.", "The polarisations' onsets lie close together: their spread, from where one reaches 1 per μm to where all do, is 0.02 eV.", "Up to 13 eV, the mean ε₂, smoothed by 0.1 eV, has peaks of 4.3 at 6.6 eV, 1.9 at 9.5 eV and 1.4 at 12.6 eV.", "The remaining notes are on the crystal's structure and ground state.", "Its volume ends 7% smaller than in the measured structure from which it began. The calculation leaves out thermal and zero-point expansion."]}, "run_times": {"this_property": ["HSE06 single point with band energies (56 atoms, 12 k-points, bands at 8 k-points): 31 s on 16 vCPUs (AMD EPYC).", "r²SCAN+rVV10 single point with independent-particle optics (56 atoms, 40 k-points, 260 bands, k·p interpolation between the k-points): 40 s on 16 vCPUs (AMD EPYC).", "r²SCAN+rVV10 single point with independent-particle optics (56 atoms, 40 k-points, 1 k-point for the optics, 84 empty bands): 21 s on 16 vCPUs (AMD EPYC).", "Together these used 25 vCPU-minutes."]}}